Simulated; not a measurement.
{"formula": "BaAg2SiSe4", "space_group": "I-42m", "property": "Bader charges", "method": {"name": "r²SCAN+rVV10, with Bader's analysis of the density", "program": "our DFT code", "known_error": "In our tests on over 100 crystals, our DFT code's and VASP's mean charges of an element differed by 0.01 e in the median, and by about 0.3 e at most, in perchlorates, where our DFT code's match a calculation with all the electrons."}, "notes": ["A Bader charge is not an oxidation state: in a salt it's usually smaller, and in an alloy it also counts how the atoms share the space.", "Our own script averages the atoms' charges, and gives any maximum of the density on a bond between two like atoms of a non-metal or metalloid to those atoms.", "The remaining notes are on the crystal's structure and ground state.", "r²SCAN+rVV10 puts Cu's and Ag's filled d levels too high, so such a compound's gap is typically 0.6 to 1.1 eV too narrow, and can close."], "structure": {"cell": {"a": 7.073, "c": 8.221}, "sites": [["Ag", "4d", 0, 0.5, 0.25], ["Ba", "2a", 0, 0, 0], ["Si", "2b", 0, 0, 0.5], ["Se", "8i", 0.1887, 0.1887, 0.3458]], "relaxed_in": "r²SCAN+rVV10", "starting_structure": "a calculated one from the Open Quantum Materials Database"}, "values": {"mean_charges_e": {"Ag": 0.31, "Ba": 1.49, "Si": 2.25, "Se": -1.09}, "mean_basin_volumes_Å3": {"Ag": 23.0, "Ba": 27.0, "Si": 8.1, "Se": 31.1}}, "ground_state": {"method": "r²SCAN+rVV10", "program": "our DFT code", "energy_above_hull_meV_per_atom": 0, "magnetic_order": "none"}, "run_times": {"this_property": ["Our DFT code, r²SCAN+rVV10 single point with Bader charges (8 atoms, 192 k-points): 28 s on 4 vCPUs (AMD EPYC)."]}}